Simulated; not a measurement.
{"formula": "Ag2V4O11", "space_group": "C2/m", "property": "point defect", "of": {"defect": "V vacancy", "site": ["V", "4i", 0.1461, 0, 0.15]}, "method": {"name": "HSE06 supercell at one k-point, with the atoms held where r²SCAN left them after a search in PBEsol, and corrected for its size", "program": "VASP 6.6.1, with our DFT code for the band gap and the permittivities, and pydefect 0.10.1 for the correction"}, "notes": ["At a charge of −3 or above, the vacancy's holes can bond the anions around it in many ways. So further starting structures brought those anions together, or moved one towards the empty site. The most promising new structures, if any, were also relaxed in r²SCAN, and count where it finds them clearly lower. A still lower one isn't ruled out.", "Each charge's spin was chosen at a k-point that splits degenerate levels, and in PBEsol unless another came close there, so a higher one may be the true one. Only the nearest neighbours are listed, so longer bonds may be left out.", "The remaining notes are on the crystal's structure and ground state.", "r²SCAN puts Cu's and Ag's filled d levels too high, so such a compound's gap is typically 0.8 to 1.5 eV too narrow, and can close."], "caution": "Some of these results are doubtful; see the notes after them.", "values": {"host_band_gap_eV": 1.9, "stable_charges": [1, -1], "further_charges_may_be_stable": true, "transition_levels": [{"charges": "+1/-1", "above_valence_band_eV": 0.21, "below_conduction_band_eV": 1.68}]}, "structure": {"cell": {"a": 15.271, "b": 3.542, "c": 9.449, "beta": 127.24}, "sites": [["Ag", "4i", 0.1172, 0, 0.7261], ["V", "4i", 0.1461, 0, 0.15], ["V", "4i", 0.3663, 0, 0.5776], ["O", "2a", 0, 0, 0], ["O", "4i", 0.1652, 0, 0.4092], ["O", "4i", 0.1782, 0, 0.0172], ["O", "4i", 0.3187, 0, 0.3584], ["O", "4i", 0.3465, 0, 0.7819], ["O", "4i", 0.5005, 0, 0.3119]], "relaxed_in": "r²SCAN", "starting_structure": "a measured one from the Crystallography Open Database"}, "ground_state": {"method": "r²SCAN", "program": "our DFT code", "energy_above_hull_meV_per_atom": 4, "magnetic_order": "none"}, "notes_on_the_results": {"notes": ["Charges from +3 to −5 were calculated, in a supercell of 102 atoms whose images lie 10.1 Å apart. There, at one mean-value k-point, away from Γ, VASP relaxed 55 defect structures with PBEsol, and then, with r²SCAN, the best at each charge that the defect held. A relaxation stops, often at its first step in the second functional, once it is predicted to gain under 4 meV more in the first or 8 meV in the second, and that gain is counted. One that runs out of steps may have up to 50 meV left. The size correction (after Kumagai and Oba) uses a static permittivity of 10 to 51 by axis. Of two sites it is on the one that is lowest at a charge of −5, by 0.01 eV in PBEsol. Its other charges were started only there, and on another site its levels may differ.", "VASP then ran HSE06 on five of the defect's structures and on the perfect cell, with the atoms held. Those are the states that were stable in r²SCAN or might become so, and the hybrid hasn't tested any other charge. The valence-band top is the perfect cell's highest level, moved by r²SCAN's step from its k-point to the true top, and the gap of 1.9 eV is HSE06's by our DFT code.", "As the Fermi level rises through the gap, the defect's charge goes from +1 to −1. (+1/−1) lies 0.21 eV above the valence-band top and 1.68 eV below the conduction-band bottom. It takes more than one electron at once, but there the charge 0 lies 0.09 eV higher, so near that a negative U isn't shown.", "Counting from the valence-band top, the study from r²SCAN's energies, in the same gap, has (+1/−1) at 0.24 eV.", "At a charge of −1, with two unpaired electrons and 97% of the atoms' spin on two O, one O atom nearby moves 1.3 Å, and then has 1 O at 1.22 Å. At a charge of +1, one O atom nearby moves 1.4 Å, into the empty site, and then has 2 O at 1.34 to 1.54 Å, while one other O atom moves 1.1 Å towards the site, and 4 atoms have between them formed 3 O–O bonds of 1.34 to 1.54 Å.", "At a charge of −2, HSE06 leaves a force of 2.3 eV/Å, net of any in the perfect cell, on an atom of a localised state that misses being stable by 0.39 eV, so that state might gain up to some tenths of an eV by relaxing."], "on_the_method": {"known_error": "This sort of defect wasn't checked systematically, but donors' levels deeper than 0.1 eV were 0.3 eV from measured ones on average, and anion vacancies' 0.5 eV."}}, "run_times": {"this_property": ["Our DFT code, r²SCAN single point (17 atoms, 48 k-points): 9 s on 4 vCPUs (AMD EPYC).", "Our DFT code, HSE06 single point with band energies (17 atoms, 81 k-points, bands at 8 k-points): 3.9 min on 16 vCPUs (AMD EPYC).", "Our DFT code, r²SCAN single point with band energies (17 atoms, 108 k-points, bands at 4 k-points): 21 s on 4 vCPUs (AMD EPYC).", "Our DFT code, r²SCAN DFPT Γ-point phonons, permittivity and Born charges with their ground state (17 atoms, 120 k-points, further k-points of its own for the field's response): 73 s on 16 vCPUs (AMD EPYC).", "pydefect, finite-size charge corrections, 65 runs: 2 to 4 s each on 4 vCPUs, summing to 3.0 min.", "Its runs, timed or not, include those on the perfect crystal, and the semilocal search for the defect's structures."]}}